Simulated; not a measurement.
{"formula": "Zr3Al5", "space_group": "I4/mmm", "property": "optical response and colour of a metal", "method": {"name": "r²SCAN", "program": "dft", "known_error": "In our tests on 21 metals, its reflectance near 633 nm missed the measured one by 4 percentage points in the median, but by 19 to 28 in copper, TiN and AuAl₂, and in an earlier test by 38 in VN."}, "notes": ["The spectrum is that of independent particles, without local fields or spin–orbit coupling. The free electrons' damping isn't calculated, but taken as 0.1 eV. The transitions between bands are smeared by 0.1 eV, and their lifetimes, which would smooth peaks and dips, are left out.", "A reflectance is a flat surface's at normal incidence, and the colour is that of its mirror reflection in daylight. They and ε are means over polarisations. The film is free-standing and has that mean ε, and the sunlight is AM1.5G. The sphere is far smaller than the wavelength, and a value for a range is a mean over photon energy.", "The lowest plasmon is taken as the first energy at which ε₁ rises through zero with an ε₂ under 2, or under 5 if that zero is sharp. The strongest peak of energy loss can lie far higher. Over 8 eV ε₁ often grazes zero, so the plasmon can be many eV wide, and another zero could have counted. Its energy hasn't been tested against measurement."], "caution": "The crystal's structure or ground state is in some doubt; see the notes after the results.", "values": {"unscreened_plasma_energy_of_free_electrons_eV": 4.26, "least_unscreened_plasma_energy_over_polarisations_eV": 3.29, "polarisation_of_plasmon_and_onset": "across c", "lowest_plasmon_eV": 16.41, "interband_onset_eV": null, "reflectance_percent": {"450 nm": 53, "550 nm": 56, "633 nm": 58, "650 nm": 57}, "permittivity_at_633_nm": {"ε1": 2.2, "ε2": 28}, "interband_ε2": {"0.5 eV": 43, "0.75 eV": 26, "1 eV": 22, "1.25 eV": 25, "1.5 eV": 29, "2 eV": 27, "3 eV": 17, "5 eV": 13}, "colour_CIELAB": {"L*": 80, "a*": 1, "b*": 3, "C*": 3}, "sunlight_absorbed_by_an_opaque_piece_percent": 43, "daylight_through_a_10_nm_film_percent": 19, "width_of_hyperbolic_range_eV": 0.0, "absorption_of_a_small_sphere_in_water_um2_per_um3": {"400 to 700 nm": 12, "700 to 1350 nm": 4.5}, "mean_interband_ε2_from_800_to_2500_nm": 27}, "structure": {"cell": {"a": 4.132, "c": 17.085}, "sites": [["Zr", "2a", 0, 0, 0], ["Zr", "4e", 0, 0, 0.2412], ["Al", "2b", 0, 0, 0.5], ["Al", "8g", 0, 0.5, 0.1233]], "relaxed_in": "r²SCAN", "starting_structure": "a calculated one from the Alexandria database"}, "ground_state": {"method": "r²SCAN", "program": "dft", "energy_above_hull_meV_per_atom": 89, "magnetic_order": "none"}, "notes_on_the_results": {"notes": ["The free electrons' plasma energy is 4.26 eV (4.7 across c and 3.3 along c). The plasmon is given for light polarised across c, where the crystal conducts best. That polarisation's ε₁ first rises through zero at 1.06 eV, but with an ε₂ of 23 that is too damped to count as a plasmon. The lowest zero that is sharp, or has little loss, is the plasmon at 16.41 eV.", "Up to 8 eV, the mean ε₂ of the transitions between bands has a local peak of 31 at 1.7 eV. For light polarised across c, the ε₂ of the transitions between bands is already over 1 at 0.3 eV, the lowest energy that is looked at, so no onset is given. A clear window, in which it stays under 1 just above the plasmon, is looked for only where the plasmon lies under 5 eV.", "At 633 nm, by axis, ε is 3.6 + 27i across c and −0.43 + 29i along c. Depending on the polarisation, it reflects 56% across c and 60% along c, a contrast of 3 points by the unrounded values.", "The absorption of a small sphere of it in water has no strong, clear peak between 0.5 and 5 eV, but rises to 41 μm² per μm³ by 5 eV. The sphere's plasmon needs ε₁ near −3.5 and a small ε₂.", "From 2.90 eV to 3.50 eV, ε₁ is negative for one polarisation and positive for another, and that is the widest of several such stretches. But to count as hyperbolic it has to be larger in size than ε₂ in both, and no such range is 0.05 eV wide. Within that stretch it comes nearest at 3.28 eV, where ε is 2.3 + 17i across c and −4.3 + 14i along c.", "The remaining notes are on the crystal's structure and ground state.", "Another structure of this formula, one built by analogy with a form of Zr₃Ga₅, in space group Cmcm, lies 58 meV per atom below the crystal."]}, "run_times": {"this_property": ["r²SCAN single point with independent-particle optics (8 atoms, 512 k-points, 86 bands, k·p interpolation between the k-points): 82 s on 4 vCPUs (Intel Xeon)."]}}